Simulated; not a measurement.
{"material": "GaN with Gd on 16.7% of the cation sites, as a (0001) film at -1% biaxial strain", "wanted": "its permittivity, stiffness and piezoelectric constants", "series": ["GaN with 8 X on cation sites, in a cell of 48 formula units, as a film at -1% strain: the element X changes", "GaN with n Gd on cation sites, in a cell of 48 formula units, as a film at -1% strain: the number n changes", "GaN with 8 Gd on cation sites, in a cell of 48 formula units, as a film: the strain changes"], "method": "Plane-wave PAW DFT in our DFT code, at 0 K, in a neutral periodic cell of 48 formula units, Ga40Gd8N48, with a smooth cutoff centred at 570 eV (510 in HSE06). Structures were searched with the learned potential PET-MAD, and relaxed on the forces of r²SCAN+rVV10. The cations are in one fixed quasi-random arrangement. The film is a bulk cell with no surfaces, whose plane is held at this strain from the same composition's stress-free wurtzite phase (positive is tensile). Its height is free. The 4f shell of Gd is held in the core. Values in r²SCAN, PBEsol and LDA are each relaxed again in that functional, on its own lattice. Gaps are between the last filled and the first empty level on four k-points that include Γ, after a search for lower electronic states, and HSE06's are on the r²SCAN+rVV10 structures. Optical permittivities and Born charges are by perturbation theory, on k-points that our DFT code refines. The ions' harmonic response, the stiffness and the Berry phases are by finite differences on a shifted 2×2×2 k-mesh.", "definitions": "Permittivities are relative and at fixed strain, stiffnesses are at fixed field, and piezoelectric constants are the proper ones. All are those of one domain, with no part from moving walls, hopping defects or a change of phase. Axis 3 is c, from a cation to the anion that it bonds along c, and the tensors are averaged about it. d33f = e33/C33 and e31f = e31 − e33·C13/C33 are a clamped film's, kt² = e33²/(e33² + ε₀·ε33·C33), and the sound speed is the longitudinal one at open circuit. Stiffnesses are the slopes of the stress in the strained state, and C13 is that of σ3. The effective polar frequency is that at which one vibration with all the Born charges' strength would give the ions' part of the permittivity. The shifts are means along axis 3, for a field or a strain along it, and linearity is tested only there. Coordinations are Hoppe's effective ones.", "known_errors": ["Mean errors of r²SCAN+rVV10 against measurements at room temperature, with marks that were set beforehand: undoped wurtzites' stiffness, 5% on 15 values (mark 10%); undoped wurtzites' piezoelectric constants, 17% on 6 values (mark 20%); undoped wurtzites' static permittivity, 8% on 5 values (mark 15%); d33 in wurtzite alloys other than AlScN, 57% on 4 values (mark 30%), which misses; their gain in d33, 37% on 6 changes with doping (mark 50%); wurtzites' optical permittivity, 12% on 11 values (mark 10%) and 37% on 5 changes with doping (mark 50%), which misses.", "For GaN alone, the sizes were off by these amounts: static permittivity +0 to +1% (2 values); stiffness −2 to +5% (5 values); optical permittivity +1% (1 value).", "Most alloys' measured values are films' or resonators', and laboratories differ by up to about half, so that error may not all be the method's. Strained films, GaN's piezoelectric constants and hosts other than AlN, GaN and ZnO weren't checked against measurements.", "Against denser k-meshes, in three alloys, the semilocal permittivities, stiffnesses and e33 moved by 0.2% at most, and the shears' e by under 2%.", "In 8 polar cells VASP, along our DFT code's patterns of shifts, differed on average by 12.6% in the ions' part of ε33, 1.2% in e33 and 0.3% in C33.", "In 12 nitride alloys, the standard deviation between two or three quasi-random arrangements was 0 to 8% in e33, 1 to 12% in d33f and 0 to 5% in ε33."], "phases": {"wurtzite": {"static_permittivity_33": {"r²SCAN+rVV10": 12.33, "r²SCAN": 12.44, "PBEsol": 13.01, "LDA": 12.56}, "static_permittivity_11": {"r²SCAN+rVV10": 10.66, "r²SCAN": 10.71, "PBEsol": 11.22, "LDA": 10.89}, "optical_permittivity_33": {"r²SCAN+rVV10": 5.99, "r²SCAN": 5.97, "PBEsol": 6.53, "LDA": 6.37}, "optical_permittivity_11": {"r²SCAN+rVV10": 5.84, "r²SCAN": 5.82, "PBEsol": 6.35, "LDA": 6.21}, "e33_C_per_m2": {"r²SCAN+rVV10": 0.99, "r²SCAN": 0.92, "PBEsol": 0.97, "LDA": 1.04}, "e31_C_per_m2": {"r²SCAN+rVV10": -0.61, "r²SCAN": -0.58, "PBEsol": -0.59, "LDA": -0.63}, "e15_C_per_m2": {"r²SCAN+rVV10": -0.43, "r²SCAN": -0.39, "PBEsol": -0.4, "LDA": -0.43}, "d33f_pm_per_V": {"r²SCAN+rVV10": 3.24, "r²SCAN": 3.06, "PBEsol": 3.38, "LDA": 3.39}, "e31f_C_per_m2": {"r²SCAN+rVV10": -0.99, "r²SCAN": -0.93, "PBEsol": -0.97, "LDA": -1.05}, "thickness_coupling_kt2_percent": {"r²SCAN+rVV10": 2.8, "r²SCAN": 2.5, "PBEsol": 2.8, "LDA": 3.1}, "C33_GPa": {"r²SCAN+rVV10": 304, "r²SCAN": 301, "PBEsol": 287, "LDA": 306}, "C11_GPa": {"r²SCAN+rVV10": 293, "r²SCAN": 292, "PBEsol": 279, "LDA": 296}, "C12_GPa": {"r²SCAN+rVV10": 142, "r²SCAN": 138, "PBEsol": 134, "LDA": 145}, "C13_GPa": {"r²SCAN+rVV10": 117, "r²SCAN": 113, "PBEsol": 112, "LDA": 122}, "C44_GPa": {"r²SCAN+rVV10": 70, "r²SCAN": 71, "PBEsol": 66, "LDA": 69}, "sound_speed_along_c_km_per_s": {"r²SCAN+rVV10": 6.84, "r²SCAN": 6.82, "PBEsol": 6.65, "LDA": 6.78}, "gap_eV": {"r²SCAN+rVV10": 2.24, "r²SCAN": 2.24, "PBEsol": 1.78, "LDA": 1.97, "HSE06": 3.12}, "lattice_constants_A": {"r²SCAN+rVV10": [3.257, 5.308], "r²SCAN": [3.265, 5.32], "PBEsol": [3.26, 5.312], "LDA": [3.23, 5.265]}, "what_explains_them_in_r²SCAN+rVV10": {"c_over_a": 1.63, "mean_u": 0.3779, "least_and_most_buckling_of_a_column_A": [0.32, 0.75], "volume_per_cation_site_A3": 24.38, "density_g_per_cm3": 6.695, "by_element": {"Ga": {"coordination": 4.0, "bond_A": 1.952, "bader_charge_e": 1.64, "born_charge_11_33_e": [2.67, 2.78], "shift_against_N_pm_per_MV_per_cm": 0.26, "shift_against_N_pm_per_percent_of_strain": 0.65}, "Gd": {"coordination": 4.0, "bond_A": 2.235, "bader_charge_e": 1.9, "born_charge_11_33_e": [3.24, 3.47], "shift_against_N_pm_per_MV_per_cm": 0.44, "shift_against_N_pm_per_percent_of_strain": 2.57}, "N": {"coordination": 3.7, "bond_A": 1.97, "bader_charge_e": -1.68, "born_charge_11_33_e": [-2.76, -2.9]}}, "mean_stress_in_the_plane_GPa": -3.4, "effective_polar_frequency_11_33_per_cm": [519, 474], "ions'_part_of_the_permittivity_33": {"linear": 6.35, "between fields of ±1 MV/cm": 6.35}, "with_the_ions_clamped": {"e33_C_per_m2": -0.94, "C33_GPa": 399}, "ions'_part_of_e33_C_per_m2": {"linear": 1.93, "between strains of ±0.5%": 1.93}}}}, "changes": {"from": "GaN with Gd on 16.7% of the cation sites, as a (0001) film at 0% biaxial strain", "the wurtzite phase's static permittivity along c": {"r²SCAN+rVV10": -0.31, "r²SCAN": -0.3, "PBEsol": -0.35, "LDA": -0.34, "methods_agree_on_the_sign": "yes"}, "the wurtzite phase's e33, in C/m²": {"r²SCAN+rVV10": -0.21, "r²SCAN": -0.22, "PBEsol": -0.23, "LDA": -0.23, "methods_agree_on_the_sign": "yes"}, "the wurtzite phase's d33 with its plane clamped, in pm/V": {"r²SCAN+rVV10": -0.93, "r²SCAN": -0.91, "PBEsol": -1.05, "LDA": -1.02, "methods_agree_on_the_sign": "yes"}, "the wurtzite phase's thickness coupling kt², in %": {"r²SCAN+rVV10": -1.5, "r²SCAN": -1.3, "PBEsol": -1.5, "LDA": -1.6, "methods_agree_on_the_sign": "yes"}, "the wurtzite phase's C33, in GPa": {"r²SCAN+rVV10": 15, "r²SCAN": 15, "PBEsol": 16, "LDA": 17, "methods_agree_on_the_sign": "yes"}}, "r²SCAN+rVV10_structure_of_the_wurtzite_phase": {"cell_A": [[9.772, 0.0, 0.0], [0.0, 11.283, 0.0], [0.0, 0.0, 10.616]], "fractional_positions": {"Ga": "0.0016 0.0008 0.9989; 0.1618 0.2471 0.9971; 0.9968 0.1623 0.2468; 0.1618 0.4080 0.2454; 0.9931 0.9998 0.4992; 0.1542 0.2505 0.4969; 0.9966 0.1664 0.7485; 0.1631 0.4091 0.7531; 0.0081 0.5042 0.9952; 0.1572 0.7557 0.0029; 0.0028 0.6751 0.2488; 0.1579 0.9260 0.2467; 0.9943 0.5006 0.5074; 0.1546 0.7569 0.5000; 0.9964 0.6678 0.7489; 0.1557 0.9208 0.7539; 0.3277 0.9995 0.0004; 0.4980 0.2519 0.0057; 0.3283 0.1745 0.2437; 0.5095 0.4014 0.2487; 0.5067 0.2444 0.4922; 0.3278 0.1587 0.7522; 0.3289 0.4902 0.0154; 0.4982 0.7519 0.9983; 0.5023 0.9271 0.2530; 0.5082 0.7536 0.5100; 0.4999 0.9197 0.7502; 0.8331 0.2529 0.9921; 0.6708 0.1606 0.2550; 0.6752 0.9964 0.5006; 0.8334 0.2493 0.5060; 0.6685 0.1622 0.7413; 0.8413 0.4192 0.7529; 0.6658 0.5008 0.9999; 0.8431 0.7500 0.9954; 0.8405 0.9195 0.2539; 0.6758 0.5001 0.5125; 0.8354 0.7489 0.5074; 0.6759 0.6726 0.7528; 0.8408 0.9148 0.7464", "Gd": "0.3322 0.0067 0.4945; 0.5093 0.3978 0.7543; 0.3261 0.6720 0.2368; 0.3294 0.4892 0.4823; 0.3266 0.6713 0.7566; 0.6682 0.0041 0.9962; 0.8469 0.4121 0.2511; 0.6697 0.6753 0.2527", "N": "0.9971 0.0045 0.1839; 0.1574 0.2462 0.1814; 0.9936 0.1632 0.4355; 0.1300 0.4055 0.4258; 0.9974 0.0053 0.6847; 0.1629 0.2449 0.6863; 0.9973 0.1654 0.9336; 0.1668 0.4117 0.9392; 0.0274 0.5178 0.1759; 0.1456 0.7709 0.1817; 0.9962 0.6635 0.4370; 0.1438 0.9140 0.4284; 0.0052 0.5008 0.6931; 0.1415 0.7642 0.6823; 0.0040 0.6658 0.9324; 0.1641 0.9189 0.9397; 0.3304 0.0065 0.1934; 0.5050 0.2377 0.1886; 0.3283 0.1972 0.4246; 0.5321 0.4053 0.4356; 0.3257 0.9938 0.7047; 0.4951 0.2141 0.6710; 0.3323 0.1676 0.9401; 0.4952 0.4181 0.9617; 0.3365 0.4716 0.2036; 0.5008 0.7775 0.1748; 0.3322 0.6878 0.4573; 0.5210 0.9102 0.4356; 0.3219 0.4859 0.6907; 0.5193 0.7596 0.6915; 0.3268 0.6605 0.9766; 0.4795 0.9094 0.9311; 0.6723 0.9987 0.2065; 0.8310 0.2289 0.1751; 0.6736 0.1617 0.4402; 0.8337 0.4151 0.4621; 0.6727 0.9966 0.6921; 0.8328 0.2518 0.6907; 0.6619 0.1928 0.9220; 0.8385 0.4211 0.9423; 0.6564 0.4924 0.1796; 0.8526 0.7629 0.1778; 0.6695 0.6640 0.4628; 0.8353 0.9116 0.4407; 0.6857 0.5102 0.6958; 0.8375 0.7518 0.6905; 0.6689 0.6693 0.9422; 0.8536 0.9087 0.9281"}}, "run_times": ["one phase's search with PET-MAD, and its r²SCAN+rVV10 relaxations in our DFT code (96 atoms): 172 s on 4 vCPUs (AMD EPYC).", "one phase's search with PET-MAD, and its r²SCAN+rVV10 relaxations in our DFT code (96 atoms): 136 s on 8 vCPUs (AMD EPYC).", "one phase's r²SCAN+rVV10 relaxations in our DFT code as a clamped film, with starts and steps from PET-MAD (96 atoms): 175 s on 8 vCPUs (AMD EPYC).", "r²SCAN+rVV10 relaxations and responses to fields and strains, for 1 phase, in our DFT code (96 atoms): 6,033 s on 16 vCPUs (Intel Xeon).", "the phases relaxed again in r²SCAN, in our DFT code, with steps from PET-MAD (96 atoms): 105 s on 8 vCPUs (AMD EPYC).", "r²SCAN relaxations and responses to fields and strains, for 1 phase, in our DFT code (96 atoms): 2,849 s on 16 vCPUs (AMD EPYC).", "the phases relaxed again in PBEsol, in our DFT code, with steps from PET-MAD (96 atoms): 89 s on 8 vCPUs (Intel Xeon).", "PBEsol relaxations and responses to fields and strains, for 1 phase, in our DFT code (96 atoms): 4,392 s on 16 vCPUs (Intel Xeon).", "the phases relaxed again in LDA, in our DFT code, with steps from PET-MAD (96 atoms): 77 s on 8 vCPUs (AMD EPYC).", "LDA relaxations and responses to fields and strains, for 1 phase, in our DFT code (96 atoms): 4,574 s on 16 vCPUs (Intel Xeon).", "HSE06 single points in our DFT code, with a search for lower electronic states (96 atoms): 425 s on 16 vCPUs (Intel Xeon)."]}